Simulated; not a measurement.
{"formula": "CsGdCdSe3", "space_group": "Cmcm", "property": "relaxed structure and ground state", "method": {"name": "RPBE", "program": "dft", "in_general": "The crystal is relaxed with density functional theory in a plane-wave PAW code, using RPBE, a GGA functional, with spin. DFT starts from a learned potential's guess (PET-MAD or PET-OMat) where that lies near the starting structure, and from the starting structure too where the guess goes far. A few collinear magnetic orders are tried wherever a moment survives, and the relaxation keeps the starting symmetry unless such an order lowers it. All this is at 0 K, for perfectly ordered crystals, without zero-point energy, spin–orbit coupling, a Hubbard U or long-range dispersion forces."}, "values": {"volume_Å3_per_atom": 35.76, "density_g_per_cm3": 4.95, "formation_energy_eV_per_atom": -1.35, "band_gap_eV": 1.39, "least_direct_gap_eV": 1.39, "magnetic_order": "antiferromagnetic", "net_spin_moment_μB_per_formula_unit": 0.0, "largest_atomic_spin_moment_μB": 6.89}, "structure": {"cell": {"a": 4.417, "b": 16.9, "c": 11.498}, "sites": [["Cs", "4c", 0, 0.2556, 0.25], ["Gd", "4a", 0, 0, 0], ["Cd", "4c", 0, 0.5369, 0.25], ["Se", "4c", 0, 0.9412, 0.25], ["Se", "8f", 0, 0.3868, 0.5492]], "relaxed_in": "RPBE", "starting_structure": "a measured one from the Crystallography Open Database", "before_relaxation": {"space_group": "Cmcm", "cell": {"a": 4.278, "b": 15.832, "c": 11.155}, "sites": [["Cs", "4c", 0, 0.2577, 0.25], ["Gd", "4a", 0, 0, 0], ["Cd", "4c", 0, 0.5417, 0.25], ["Se", "4c", 0, 0.9404, 0.25], ["Se", "8f", 0, 0.3786, 0.5471]]}}, "measured": ["Measured at 153 K: a = 4.278 Å, b = 15.832 Å and c = 11.155 Å (Mitchell et al., Inorganic Chemistry, 2003; COD 4313792). The relaxed volume is 13.6% larger. In the measured cell, the relaxed fractional coordinates put every atom within 0.14 Å of its measured place."], "notes_on_the_results": {"notes": ["Relaxed CsGdCdSe₃: space group Cmcm, 12 atoms in the primitive cell, 35.76 Å³ per atom, 4.95 g/cm³", "Neighbours: Cs has 8 Se (2 at 3.84, 4 at 4.00 and 2 at 4.09 Å). Gd has 6 Se (4 at 2.98 and 2 at 3.04 Å) [GdSe₆ octahedron, angles 84 to 96°]. Cd has 4 Se (2 at 2.64 and 2 at 2.74 Å) [CdSe₄ tetrahedron, angles 107 to 122°]. Se1 has 2 Cd at 2.74 Å (108° apart), 2 Gd at 3.04 Å and 2 Cs at 3.84 Å. Se2 has 1 Cd at 2.64 Å, 2 Gd at 2.98 Å and 3 Cs (2 at 4.00 and 1 at 4.09 Å). The shortest Gd–Cd distance is 3.68 Å.", "Formation energy: −1.350 eV per atom, from bcc Cs (space group Im-3m), ferromagnetic hcp Gd (space group P6_3/mmc), hcp Cd (space group P6_3/mmc) and trigonal Se (space group P3_121).", "Magnetism: antiferromagnetic, with no net moment. Spins are opposed in all of the Gd–Gd pairs at 4.42 Å and in all at 5.75 Å. The spins form alternating (112) layers, 3.4 Å apart. The pairs that Se bridges at over 140° are Gd–Se–Gd at 5.75 Å (142°), all opposed. The moments within atomic spheres, whose radii are about 0.4 of each atom's shortest bond and so grow with it, are Gd ±6.89 μB.", "This is the lowest state found from nine collinear starts. On the structure relaxed from parallel spins, rougher runs with fewer k-points give the states these energies in meV per Gd, by the share of Gd–Gd pairs that are opposed: this order (all at 4.42 Å, all at 5.75 Å and half at 8.73 Å), −4.3; all at 4.42 Å, half at 5.75 Å and half at 8.73 Å, −3.7; all at 4.42 Å, none at 5.75 Å and half at 8.73 Å, −3.2; none at 4.42 Å, all at 5.75 Å and none at 8.73 Å, −1.2; parallel, 0. With the full k-points, and relaxed only where that promised a gain, this state lies 3.9 meV per Gd below parallel spins. This order promised next to none, so its structure is the one to which the parallel start relaxed. The list leaves out further states, from −1.2 up.", "Band gap (RPBE): 1.39 eV, direct. That is in the zone of the magnetic cell, which is twice as large as the crystal's primitive cell and folds its bands."]}, "run_times": {"this_calculation": ["RPBE single point, 13 runs (spin-polarised): from 10 s (12 atoms, 20 k-points, light settings) to 25 s (24 atoms, 10 k-points, light settings) on 4 vCPUs (AMD EPYC), summing to 3.5 min.", "RPBE relaxation, 2 runs (12 atoms, 24 k-points, spin-polarised): 23 s (3 steps) and 36 s (8 steps) on 4 vCPUs (AMD EPYC).", "RPBE relaxation, 3 runs (spin-polarised, 2 steps): from 11 s (12 atoms, 120 k-points) to 29 s (24 atoms, 72 k-points) on 16 vCPUs, summing to 60 s.", "RPBE single point with band energies, 2 runs (24 atoms, 72 k-points, spin-polarised): 2.7 min (bands at 38 k-points) and 2.7 min (bands at 54 k-points) on 16 vCPUs (Intel Xeon).", "Together these used 2.0 vCPU-hours."]}}